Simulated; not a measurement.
{"formula": "Ca5P8", "space_group": "C2/m", "property": "point defect", "of": {"defect": "P vacancy", "site": ["P", "4i", 0.4475, 0, 0.3366]}, "method": {"name": "r²SCAN supercell at one k-point, searched from several starting structures in PBEsol, corrected for its size, and set against HSE06's band edges", "program": "VASP 6.6.1, with our DFT code for the band edges and the permittivity, and pydefect 0.10.1 for the correction", "known_error": "This sort of defect wasn't checked systematically, but donors' levels deeper than 0.1 eV were 0.4 eV from measured ones on average, and anion vacancies' 0.6 eV; formation energies were 0.5 eV off for Schottky and Frenkel pairs, nearly all in halides, and a like calculation of neutral oxygen vacancies was 0.8 eV off."}, "notes": ["The remaining notes are on the crystal's structure and ground state.", "The gap in r²SCAN is typically 20 to 30% too narrow, by our tests."], "values": {"host_band_gap_eV": 1.88, "stable_charges": [1, 0], "transition_levels": [{"charges": "+1/0", "above_valence_band_eV": 1.85, "below_conduction_band_eV": 0.03, "kind": "shallow donor"}], "formation_energy_with_fermi_level_at_valence_band_top_eV": {"+3": 0.6, "+2": 0.1, "+1": 0.07, "0": 1.92, "-1": 4.0}, "formation_energy_with_fermi_level_in_mid_gap_eV": 1.01, "growth_for_these_energies": {"favours_the_defect": "most", "chemical_potentials_from_elements_at_0_K_eV": {"P": -0.41}, "in_equilibrium_with": ["solid CaP from the Materials Project"]}, "opposite_growth": {"chemical_potentials_from_elements_at_0_K_eV": {"P": -0.14}, "in_equilibrium_with": ["solid CaP₃ from the Materials Project"], "adds_to_formation_energy_eV": 0.27}}, "structure": {"cell": {"a": 6.911, "b": 11.901, "c": 7.487, "beta": 108.2}, "sites": [["Ca", "2a", 0, 0, 0], ["Ca", "4g", 0, 0.325, 0], ["Ca", "4h", 0, 0.1654, 0.5], ["P", "4i", 0.2784, 0, 0.7422], ["P", "4i", 0.4475, 0, 0.3366], ["P", "8j", 0.2315, 0.3476, 0.7401]], "relaxed_in": "r²SCAN", "starting_structure": "a calculated one from the Materials Project"}, "ground_state": {"method": "r²SCAN", "program": "our DFT code", "energy_above_hull_meV_per_atom": 0, "magnetic_order": "none"}, "notes_on_the_results": {"notes": ["Charges from +3 to −1 were calculated, in a supercell of 52 atoms whose images lie 10.9 Å apart. There, at one mean-value k-point, away from Γ, VASP relaxed 18 defect structures with PBEsol, and then, with r²SCAN, the best at each charge that the defect held. A relaxation stops, often at its first step in the second functional, once it is predicted to gain under 4 meV more in the first or 8 meV in the second, and that gain is counted. One that runs out of steps may have up to 50 meV left. The size correction (after Kumagai and Oba) uses a static permittivity of 13.9 to 18.7 by axis. Of three sites it is on the one that is lowest at a charge of +1, by 0.01 and 0.31 eV in PBEsol. Its other charges were started only there, and on another site its levels may differ.", "Aligned by the mean electrostatic potential, HSE06's valence-band top lies 0.32 eV below r²SCAN's, and its conduction-band bottom 0.15 eV above r²SCAN's, whose gap is 1.41 eV with the supercell's settings. Unless it is said below, a deep level stays put while those edges move, so its depth changes by that edge's shift.", "The level (+1/0) is shallow: no deeper state of its electron was found by a search that began in PBEsol, and a hydrogen-like model with a calculated band mass of 0.5 free-electron masses binds it by roughly 0.028 eV. No negative state was found to be stable in the gap (though the crossing (+1/−1) lies only 0.08 eV inside the conduction band).", "At a charge of +1, one P atom nearby moves 2.0 Å, into the empty site (so that the vacancy is then on that atom's site), and then has 3 P at 2.18 to 2.31 Å.", "At a charge of −1 it or the atoms near it can rearrange, but the best such structure that was found misses being stable by 0.20 eV where it comes nearest: one P atom nearby moves 1.8 Å, into the empty site (so that the vacancy is then on that atom's site), and then has 2 P at 2.23 Å.", "At a charge of +1 the vacancy has moved from the site that is named to a neighbouring one, which may be of another kind. Only the nearest neighbours are listed, so longer bonds may be left out."]}, "run_times": {"this_property": ["Our DFT code, r²SCAN single point (13 atoms, 32 k-points): 10 s on 4 vCPUs (AMD EPYC).", "Our DFT code, HSE06 single point with band energies (13 atoms, 63 k-points, bands at 5 k-points): 3.4 min on 16 vCPUs (AMD EPYC).", "Our DFT code, r²SCAN single point with band energies (13 atoms, 63 k-points, bands at 4 k-points): 10 s on 4 vCPUs (AMD EPYC).", "Our DFT code, r²SCAN DFPT Γ-point phonons, permittivity and Born charges with their ground state (13 atoms, 84 k-points, further k-points of its own for the field's response): 61 s on 16 vCPUs (AMD EPYC).", "pydefect, finite-size charge corrections, 19 runs: 1 to 3 s each on 4 vCPUs (AMD EPYC), summing to 46 s.", "Its runs, timed or not, include those on the perfect crystal, and any on an element, but not those behind its hull of competing phases."]}}